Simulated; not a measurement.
{"formula": "PbSiO3", "space_group": "P2/c", "property": "relaxed structure and ground state", "method": {"name": "PBE", "program": "dft", "in_general": "The crystal is relaxed with density functional theory in a plane-wave PAW code, using PBE, a GGA functional, with spin. DFT starts from a learned potential's guess (PET-MAD or PET-OMat) where that lies near the starting structure, and from the starting structure too where the guess goes far. A few collinear magnetic orders are tried wherever a moment survives, and the relaxation keeps the starting symmetry unless such an order lowers it. All this is at 0 K, for perfectly ordered crystals, without zero-point energy, spin–orbit coupling, a Hubbard U or long-range dispersion forces.", "caveats": ["Spin–orbit coupling, which is left out, may narrow this gap. In our tests on 186 insulators with lead, pooled over methods from PBE and r²SCAN to hybrids and G₀W₀, it took 0.3 eV off the gap in the median, and up to 1.4."]}, "structure": {"cell": {"a": 11.415, "b": 7.184, "c": 13.239, "beta": 119.53}, "sites": [["Pb", "4g", 0.1311, 0.4511, 0.1796], ["Pb", "4g", 0.2012, 0.1867, 0.8987], ["Pb", "4g", 0.4301, 0.1227, 0.3424], ["Si", "4g", 0.1381, 0.0926, 0.6054], ["Si", "4g", 0.2469, 0.3225, 0.4617], ["Si", "4g", 0.4654, 0.3657, 0.8464], ["O", "2a", 0, 0, 0], ["O", "2f", 0.5, 0.7325, 0.25], ["O", "4g", 0.1022, 0.2099, 0.6941], ["O", "4g", 0.142, 0.4653, 0.3609], ["O", "4g", 0.1794, 0.2621, 0.5426], ["O", "4g", 0.247, 0.0727, 0.1623], ["O", "4g", 0.2744, 0.1383, 0.4047], ["O", "4g", 0.3649, 0.4571, 0.2909], ["O", "4g", 0.3871, 0.438, 0.5457], ["O", "4g", 0.4042, 0.2026, 0.8935]], "relaxed_in": "PBE", "starting_structure": "a measured one from the Crystallography Open Database", "before_relaxation": {"space_group": "P2/c", "cell": {"a": 11.23, "b": 7.08, "c": 12.951, "beta": 119.57}, "sites": [["Pb", "4g", 0.1292, 0.4333, 0.1739], ["Pb", "4g", 0.199, 0.1959, 0.9001], ["Pb", "4g", 0.4373, 0.1143, 0.3469], ["Si", "4g", 0.1378, 0.093, 0.6086], ["Si", "4g", 0.2494, 0.3176, 0.4616], ["Si", "4g", 0.4641, 0.3746, 0.8461], ["O", "2a", 0, 0, 0], ["O", "2f", 0.5, 0.7249, 0.25], ["O", "4g", 0.1005, 0.2065, 0.6964], ["O", "4g", 0.1399, 0.4503, 0.3538], ["O", "4g", 0.1842, 0.2542, 0.5424], ["O", "4g", 0.2501, 0.0735, 0.171], ["O", "4g", 0.289, 0.1272, 0.4159], ["O", "4g", 0.3626, 0.4442, 0.2868], ["O", "4g", 0.3838, 0.4403, 0.5419], ["O", "4g", 0.3999, 0.2125, 0.8929]]}}, "values": {"volume_Å3_per_atom": 15.74, "density_g_per_cm3": 5.98, "formation_energy_eV_per_atom": -2.159, "band_gap_eV": 3.19, "least_direct_gap_eV": 3.22, "magnetic_order": "none"}, "measured": ["Measured at an unlisted temperature: a = 11.230 Å, b = 7.080 Å, c = 12.951 Å and β = 119.57° (Boucher and Peacor, Zeitschrift für Kristallographie 126, 98, 1968; COD 9008141). The relaxed volume is 5.5% larger. In the measured cell, the relaxed fractional coordinates put every atom within 0.18 Å of its measured place."], "notes_on_the_results": {"notes": ["Relaxed PbSiO₃: space group P2/c, 60 atoms in the primitive cell, 15.74 Å³ per atom, 5.98 g/cm³", "Neighbours: Pb1 has 5 O (3 at 2.33 to 2.48 and 2 at 2.89 to 2.97 Å) [1 more O at 3.08 Å]. Pb2 has 4 O at 2.35 to 2.57 Å [PbO₄, all to one side, with angles of 74 to 168°; 1 more O at 3.06 Å]. Pb3 has 4 O (2 at 2.30, 1 at 2.49 and 1 at 2.51 Å) [PbO₄, all to one side, with angles of 74 to 156°]. Si1, Si2 and Si3 have 4 O at 1.61 to 1.67 Å [SiO₄ tetrahedron, angles 102 to 117°]. O1 has 2 Si at 1.65 Å (180° apart). O2 and O9 have 2 Si at 1.65 to 1.67 Å (130 to 131° apart). O3, O7, O8 and O10 have 1 Si at 1.63 to 1.65 Å and 2 Pb at 2.30 to 2.51 Å. O4 has 1 Si at 1.64 Å and 3 Pb (1 at 2.34, 1 at 2.57 and 1 at 2.89 Å). O5 has 2 Si at 1.66 and 1.67 Å (148° apart) and 1 Pb at 2.97 Å. O6 has 1 Si at 1.61 Å and 1 Pb at 2.30 Å (Si–O–Pb 134°). The shortest Si–Si distance is 3.02 Å, Pb–Si 3.42 Å and Pb–Pb 3.52 Å.", "Formation energy: −2.159 eV per atom, from fcc Pb (space group Fm-3m), Si (space group Fd-3m) and O₂ molecules.", "Magnetism: no moments survive from a start with parallel spins.", "Band gap (PBE): 3.19 eV, indirect, from a point near k = (0.03, 0.5, −0.4) to the zone-boundary point k = (0, 0.5, 0). At their nearest, the two edges' k-points lie 0.21 Å⁻¹ apart. The least direct gap is 3.22 eV, at a point near k = (0.01, 0.5, −0.13). Spin–orbit coupling, which is left out, may narrow this gap. In our tests on 186 insulators with lead, pooled over methods from PBE and r²SCAN to hybrids and G₀W₀, it took 0.3 eV off the gap in the median, and up to 1.4. Here k is in the reciprocal axes of the conventional cell."]}, "run_times": {"this_calculation": ["The learned potential PET-MAD, first guess at the structure, which DFT may not use (60 atoms): 14 s on 4 vCPUs (Intel Xeon).", "PBE single point, 2 runs (60 atoms): 17 s (12 k-points, spin-polarised) and 19 s (48 k-points) on 16 vCPUs (AMD EPYC).", "PBE relaxation (60 atoms, 12 k-points, 7 steps): 43 s on 16 vCPUs (Intel Xeon).", "PBE single point with band energies, 3 runs (60 atoms, 12 k-points): from 40 s (bands at 54 k-points) to 75 s (bands at 50 k-points) on 16 vCPUs, summing to 2.6 min.", "Together these used 64 vCPU-minutes."]}}